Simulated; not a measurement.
{"formula": "ZnS", "space_group": "P6_3mc", "property": "Seebeck coefficient against doping and temperature", "of": {"carriers": "electrons"}, "method": {"name": "Boltzmann equation at a constant relaxation time, on r²SCAN's bands with spin–orbit coupling", "program": "The DFT code and BoltzTraP2 26.3.1"}, "notes": ["BoltzTraP2 interpolated the bands from 57 k-points that symmetry leaves distinct, and misses further points near the edges by about 4 meV.", "Each mass is that of one parabolic band with as many electrons and the same conductivity or Seebeck coefficient.", "The values without an axis are for grains of all orientations side by side.", "While one sign of carrier conducts, the coefficient depends on how the relaxation time changes with energy, and not on its length. The second set of values has scattering in proportion to the density of states, which in doped crystals missed measurements by more, nearly always falling short, and sometimes had the wrong sign.", "The highest power factor is sought among the dopings of 10¹⁷ to 10²¹ per cm³ that give the coefficient the carriers' own sign, and leave the Fermi level within 0.5 eV of the gap.", "Doping only moves the Fermi level in the static crystal's bands, which is crude at 10²¹ per cm³. Phonon drag and polarons are left out, and whether the crystal can be so doped or so heated isn't calculated.", "The remaining notes are on the crystal's structure and ground state.", "The gap in r²SCAN is typically 20 to 30% too narrow, by our tests."], "caution": "Some of these results are doubtful; see the notes after them.", "values": {"net_doping_per_cm3": [1e+18, 1e+19, 1e+20, 1e+21], "seebeck_coefficient_microvolt_per_K": {"300 K": [-288, -117, -30, null], "600 K": [-378, -191, -61, null], "900 K": [-433, -241, -90, null]}, "seebeck_coefficient_with_scattering_by_density_of_states_microvolt_per_K": {"300 K": [-238, -81, -12, null], "600 K": [-325, -143, -28, null], "900 K": [-377, -187, -46, null]}, "seebeck_coefficient_by_axis_microvolt_per_K": {"a": {"300 K": [-288, -117, -31, null], "600 K": [-378, -191, -61, null], "900 K": [-433, -241, -89, null]}, "c": {"300 K": [-288, -117, -29, null], "600 K": [-378, -191, -61, null], "900 K": [-433, -241, -91, null]}}, "conductivity_over_relaxation_time_1e18_per_ohm_m_s": {"300 K": [0.14, 1.3, 11, null], "600 K": [0.13, 1.3, 11, null], "900 K": [0.12, 1.2, 10, null]}, "conductivity_over_relaxation_time_by_axis_1e18_per_ohm_m_s": {"a": {"300 K": [0.13, 1.3, 10, null], "600 K": [0.13, 1.2, 10, null], "900 K": [0.12, 1.2, 10, null]}, "c": {"300 K": [0.14, 1.4, 11, null], "600 K": [0.14, 1.3, 11, null], "900 K": [0.13, 1.3, 11, null]}}, "fermi_level_above_the_conduction_band_bottom_eV": {"300 K": [-0.02, 0.08, 0.34, null], "600 K": [-0.1, 0.05, 0.34, null], "900 K": [-0.19, 0.0, 0.32, null]}, "conductivity_mass_in_electron_masses": {"300 K": [0.21, 0.21, 0.26, null], "600 K": [0.22, 0.22, 0.27, null], "900 K": [0.23, 0.24, 0.27, null]}, "seebeck_mass_in_electron_masses": {"300 K": [0.2, 0.2, 0.22, null], "600 K": [0.2, 0.21, 0.22, null], "900 K": [0.21, 0.21, 0.23, null]}, "highest_power_factor_over_relaxation_time_1e10_W_per_m_K2_s": {"300 K": 1.8, "600 K": 4.9, "900 K": 8.9}, "doping_at_that_power_factor_per_cm3": {"300 K": 8e+18, "600 K": 2e+19, "900 K": 4e+19}, "seebeck_coefficient_at_that_power_factor_microvolt_per_K": {"300 K": -131, "600 K": -137, "900 K": -136}, "gap_of_these_bands_eV": 2.72}, "structure": {"cell": {"a": 3.809, "c": 12.466}, "sites": [["Zn", "2a", 0, 0, 0], ["Zn", "2b", "1/3", "2/3", 0.2499], ["S", "2a", 0, 0, 0.1871], ["S", "2b", "1/3", "2/3", 0.4375]], "relaxed_in": "r²SCAN", "starting_structure": "a measured one from the Crystallography Open Database"}, "ground_state": {"method": "r²SCAN", "program": "dft", "energy_above_hull_meV_per_atom": 0, "magnetic_order": "none"}, "notes_on_the_results": {"notes": ["The bands have a gap of 2.72 eV, against a gap of 2.74 eV without spin–orbit coupling.", "Within 0.3 eV of their bottom, the conduction bands have minima at Γ (one valley).", "A null Seebeck coefficient at one doping is where the Fermi level would lie over 0.5 eV beyond the gap, which wasn't calculated."], "on_the_method": {"known_error": "In our only tests with gaps over 1 eV in r²SCAN, on three oxides and TiCoSb, whose gaps reach 2.2 eV, it fell short of all 14 measured coefficients, typically by a third."}}, "run_times": {"this_property": ["r²SCAN+SOC single point with band energies, 2 runs (8 atoms, 72 k-points): 9 s (bands at 28 k-points) and 10 s (bands at 37 k-points) on 16 vCPUs (AMD EPYC).", "r²SCAN+SOC single point with band energies (8 atoms, 72 k-points, bands at 16 k-points): 18 s on 4 vCPUs (AMD EPYC).", "BoltzTraP2, band interpolation and Boltzmann transport (8 atoms, 28 bands, 57 irreducible k-points): 9 s on 4 vCPUs (AMD EPYC).", "BoltzTraP2, band interpolation and search for valleys (8 atoms, 28 bands, 57 irreducible k-points): 4 s on 4 vCPUs (AMD EPYC).", "Together these used 7.1 vCPU-minutes."]}}